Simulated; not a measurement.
{"formula": "FeTiV4O12", "space_group": "C2", "property": "Bader charges", "method": {"name": "r²SCAN+U (U = 2.5 eV on Fe, 1.4 eV on Ti and 1 eV on V), with Bader's analysis of the density", "program": "our DFT code", "known_error": "In our tests on over 100 crystals, our DFT code's and VASP's mean charges of an element differed by 0.01 e in the median, and by about 0.3 e at most, in perchlorates, where our DFT code's match a calculation with all the electrons."}, "notes": ["Sites are numbered by element in the order of the structure's list, and are given only where an element's atoms differ by 0.05 e or more.", "A Bader charge is not an oxidation state: in a salt it's usually smaller, and in an alloy it also counts how the atoms share the space.", "Our own script averages the atoms' charges, and gives any maximum of the density on a bond between two like atoms of a non-metal or metalloid to those atoms.", "The remaining notes are on the crystal's structure and ground state.", "In our tests on oxides, the gap in r²SCAN with a U missed measured ones by 0.5 eV on average, and was about as often too wide as too narrow.", "r²SCAN+U can choose the wrong magnetic order, or give one to a crystal that really has none."], "caution": "The crystal's structure or ground state is in some doubt; see the notes after the results.", "structure": {"cell": {"a": 10.502, "b": 8.936, "c": 5.529, "beta": 108.79}, "sites": [["Fe", "2a", 0, -0.0052, 0], ["Ti", "2b", 0, 0.1675, 0.5], ["V", "4c", 0.2166, 0.6889, 0.0477], ["V", "4c", 0.2191, 0.4819, 0.5706], ["O", "4c", 0.1027, 0.0229, 0.3898], ["O", "4c", 0.1105, 0.165, 0.8641], ["O", "4c", 0.127, 0.3262, 0.468], ["O", "4c", 0.1504, 0.6238, 0.7399], ["O", "4c", 0.1614, 0.5897, 0.2529], ["O", "4c", 0.1823, 0.8766, 0.0723]], "relaxed_in": "r²SCAN+U (U = 2.5 eV on Fe, 1.4 eV on Ti and 1 eV on V)", "starting_structure": "a calculated one from the Alexandria database"}, "values": {"mean_charges_e": {"Fe": 1.54, "Ti": 2.43, "V": 2.26, "O": -1.08}, "charges_of_unlike_sites_e": {"V1": 2.31, "V2": 2.21, "O1": -1.18, "O2": -1.11, "O3": -1.04, "O4": -1.03, "O5": -1.01, "O6": -1.13}, "mean_basin_volumes_Å3": {"Fe": 10.6, "Ti": 6.8, "V": 7.7, "O": 15.9}}, "ground_state": {"method": "r²SCAN+U", "program": "our DFT code", "energy_above_hull_meV_per_atom": 62, "magnetic_order": "antiferromagnetic", "kind_of_order_is_decided_in_this_method": false}, "notes_on_the_results": {"notes": ["The basins leave out 3% of the cell, where the density is under 0.001 electrons per bohr³.", "The remaining notes are on the crystal's structure and ground state.", "The magnetic order is undecided, since the lowest states are too close to rank with confidence.", "The gap depends on the order: in r²SCAN+U and on the same k-points, another state, with a net moment of 6.0 μB per formula unit, has a gap that is 0.12 eV narrower."]}, "run_times": {"this_property": ["Our DFT code, r²SCAN+U single point with Bader charges (36 atoms, 98 k-points, spin-polarised): 3.2 min on 16 vCPUs (AMD EPYC)."]}}